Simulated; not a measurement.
{"formula": "AgTiMoO6", "space_group": "P1", "property": "Bader charges", "method": {"name": "r²SCAN, with Bader's analysis of the density", "program": "our DFT code", "known_error": "In our tests on over 100 crystals, our DFT code's and VASP's mean charges of an element differed by 0.01 e in the median, and by about 0.3 e at most, in perchlorates, where our DFT code's match a calculation with all the electrons."}, "notes": ["Sites are numbered by element in the order of the structure's list, and are given only where an element's atoms differ by 0.05 e or more.", "A Bader charge is not an oxidation state: in a salt it's usually smaller, and in an alloy it also counts how the atoms share the space.", "Our own script averages the atoms' charges, and gives any maximum of the density on a bond between two like atoms of a non-metal or metalloid to those atoms.", "The remaining notes are on the crystal's structure and ground state.", "r²SCAN can choose the wrong magnetic order, or give one to a crystal that really has none."], "caution": "The crystal's structure or ground state is in some doubt; see the notes after the results.", "structure": {"cell": {"a": 4.776, "b": 5.063, "c": 5.097, "alpha": 117.47, "beta": 93.74, "gamma": 93.27}, "sites": [["Ag", "1a", 0, 0, 0], ["Ti", "1a", 0.5609, 0.6694, 0.3376], ["Mo", "1a", 0.4619, 0.331, 0.6593], ["O", "1a", 0.2795, 0.5983, 0.6009], ["O", "1a", 0.283, 0.9848, 0.3486], ["O", "1a", 0.2957, 0.3365, 0.9819], ["O", "1a", 0.7276, 0.6511, 0.0103], ["O", "1a", 0.7292, 0.0171, 0.6588], ["O", "1a", 0.7302, 0.3943, 0.4165]], "relaxed_in": "r²SCAN", "starting_structure": "a calculated one from the Alexandria database"}, "values": {"mean_charges_e": {"Ag": 1.16, "Ti": 2.29, "Mo": 2.82, "O": -1.05}, "charges_of_unlike_sites_e": {"O1": -0.97, "O2": -1.03, "O3": -1.05, "O4": -1.08, "O5": -1.08, "O6": -1.06}, "mean_basin_volumes_Å3": {"Ag": 15.3, "Ti": 7.0, "Mo": 8.7, "O": 12.9}}, "ground_state": {"method": "r²SCAN", "program": "our DFT code", "energy_above_hull_meV_per_atom": 82, "magnetic_order": "antiferromagnetic"}, "notes_on_the_results": {"notes": ["The remaining notes are on the crystal's structure and ground state.", "Without a U, the gap in r²SCAN of a compound with moments on an open d shell can be several times too narrow."]}, "run_times": {"this_property": ["Our DFT code, r²SCAN single point with Bader charges (18 atoms, 480 k-points, spin-polarised): 1.7 min on 16 vCPUs (AMD EPYC)."]}}